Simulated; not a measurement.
{"formula": "K2Sr3I8", "space_group": "C2/m", "property": "refractive index and optical absorption", "method": {"name": "r²SCAN+rVV10 by independent particles, moved to HSE06's gap, without excitons, local fields, phonons or spin–orbit coupling", "program": "dft", "known_error": "In our tests on 54 crystals with direct gaps over 1.2 eV, it missed the refractive index measured below the gap by 3% on average, while Abbe numbers were about a quarter too high, and absorption near the edge was often only half the measured."}, "notes": ["If p, d or f levels of I form a band edge, spin–orbit coupling mixes them, which can shrink the spread between polarisations.", "The onsets rest on HSE06's gap, which is too narrow in such halides, and leave out excitons, which lower a real edge and so take back part of that error. In our tests on five, that gap lay from 1.5 eV under the measured edge of absorption to 0.3 above it.", "The remaining notes are on the crystal's structure and ground state.", "The gap of a halide in r²SCAN+rVV10 is typically 25 to 35% too narrow, by our tests.", "With spin–orbit coupling a gap in r²SCAN+rVV10 is usually too narrow, so it needn't be nearer the real one than the gap without."], "caution": "Some of these results are doubtful; see the notes after them.", "structure": {"cell": {"a": 17.242, "b": 9.481, "c": 8.135, "beta": 108.51}, "sites": [["K", "4i", 0.2616, 0, 0.8404], ["Sr", "2a", 0, 0, 0], ["Sr", "4h", 0, 0.2603, 0.5], ["I", "4i", 0.1112, 0, 0.4121], ["I", "4i", 0.3802, 0, 0.5653], ["I", "8j", 0.1144, 0.2381, 0.9051]], "relaxed_in": "r²SCAN+rVV10", "starting_structure": "a calculated one from the Alexandria database"}, "values": {"refractive_index_at_long_wavelengths": 1.77, "electronic_permittivity": 3.14, "refractive_index_at_589_nm": 1.82, "birefringence_at_long_wavelengths": 0.003, "birefringence_at_589_nm": 0.003, "abbe_number": 25, "onset_of_direct_absorption_at_1_per_μm_eV": 5.21, "onset_above_band_gap_eV": 0.14, "onset_of_direct_absorption_at_10_per_μm_eV": 5.45, "direct_absorption_at_589_nm_per_μm": 0, "efficiency_of_an_ideal_solar_cell_0.5_μm_thick_by_direct_absorption_percent": 0.0}, "ground_state": {"method": "r²SCAN+rVV10", "program": "dft", "energy_above_hull_meV_per_atom": 41, "magnetic_order": "none"}, "notes_on_the_results": {"notes": ["Every transition is moved up by 0.49 eV, which makes the least direct gap 5.12 eV, as in HSE06. The band gap in HSE06 is 5.07 eV, and without phonons nothing is absorbed between the two.", "The transition across r²SCAN+rVV10's least direct gap, at Γ, is allowed: its Kane energy 2|p|²/m is 1.42 eV, as a mean over polarisations. Another strong transition lies only 0.10 eV higher, and isn't counted.", "Some polarisation reaches 1 per μm at 5.15 eV, and at 5.23 eV all of them do, a spread of 0.09 eV. The first polarisation lies at 46° from c and the last along b, 90° apart.", "Up to 12 eV, the mean ε₂, smoothed by 0.1 eV, has a peak of 5.6 at 7.9 eV.", "Spin–orbit coupling, which is left out, narrows the least direct gap by 0.30 eV, and may move the onsets by as much."]}, "run_times": {"this_property": ["HSE06 single point with band energies (13 atoms, 8 k-points, bands at 4 k-points): 32 s on 16 vCPUs (Intel Xeon).", "r²SCAN+rVV10 single point with independent-particle optics (13 atoms, 30 k-points, 210 bands, k·p interpolation between the k-points): 5.0 min on 4 vCPUs (Intel Xeon).", "r²SCAN+rVV10 single point with independent-particle optics (13 atoms, 30 k-points, 1 k-point for the optics, 68 empty bands): 2.0 min on 4 vCPUs (Intel Xeon).", "Together these used 37 vCPU-minutes."]}}